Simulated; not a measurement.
{"series": "The ions of HfF₃₋ₙ(NMe2)ₙ, in the gas", "what_changes": "the number of F ligands that NMe2 replaces, n", "about": "These values are gathered from the members' own records, and the series may have further members that aren't given here. A pair of members is compared in the methods that have both. The methods disagree on it if two put it in opposite orders, each by more than any stated margin, and it's otherwise too close to tell if one is within that margin. Signs are counted likewise. A percentage is null where the mean size is within the margin. Agreement between methods doesn't show that they're right.", "quantities": [{"quantity": "the vertical ionisation energy, in eV", "methods_and_checks": ["Single points in PySCF, in a triple-zeta basis with diffuse functions (quadruple zeta for CCSD(T)), on ωB97X-D3(BJ) structures, with a shared spin–orbit shift and, unless the value is vertical, zero-point energy. A member may never have been made. The check that follows covers only the members that are marked as within it. On 24 measured vertical ionisation energies of transition metals' compounds (d⁰ and d¹⁰ halides and oxides, metallocenes and two carbonyls), ωB97M-V is off by a mean of 0.22 eV (2.3%), which passes the limit of 5% that was set beforehand, as do its trends."], "members": [{"member": "HfF3", "ωB97M-V": 8.34, "PBE0-D3(BJ)": 8.46, "r²SCAN-D4": 8.49, "B2GP-PLYP-D3(BJ)": 8.38, "CCSD(T)": 8.32}, {"member": "HfF2(NMe2)", "ωB97M-V": 7.04, "PBE0-D3(BJ)": 7.1, "r²SCAN-D4": 7.14, "B2GP-PLYP-D3(BJ)": 7.02, "CCSD(T)": 7.01}, {"member": "HfF(NMe2)2", "ωB97M-V": 6.14, "PBE0-D3(BJ)": 6.18, "r²SCAN-D4": 6.24, "B2GP-PLYP-D3(BJ)": 6.09}, {"member": "Hf(NMe2)3", "ωB97M-V": 5.41, "PBE0-D3(BJ)": 5.42, "r²SCAN-D4": 5.45, "B2GP-PLYP-D3(BJ)": 5.33}], "agreement": {"margin": 0.05, "all methods": {"on_each_member's_sign": {"agree": 4, "disagree": 0}, "on_each_pair's_order": {"agree": 6, "disagree": 0}}, "PBE0-D3(BJ) against ωB97M-V": {"on_each_member's_sign": {"agree": 4, "disagree": 0}, "on_each_pair's_order": {"agree": 6, "disagree": 0}, "mean_difference": 0.0575, "mean_absolute_difference_as_percent_of_the_mean_size": 0.9, "mean_absolute_difference_in_changes_between_members_as_percent_of_their_mean_size": 3.6}, "r²SCAN-D4 against ωB97M-V": {"on_each_member's_sign": {"agree": 4, "disagree": 0}, "on_each_pair's_order": {"agree": 6, "disagree": 0}, "mean_difference": 0.0975, "mean_absolute_difference_as_percent_of_the_mean_size": 1.4, "mean_absolute_difference_in_changes_between_members_as_percent_of_their_mean_size": 3.4}, "B2GP-PLYP-D3(BJ) against ωB97M-V": {"on_each_member's_sign": {"agree": 4, "disagree": 0}, "on_each_pair's_order": {"agree": 6, "disagree": 0}, "mean_difference": -0.0275, "mean_absolute_difference_as_percent_of_the_mean_size": 0.7, "mean_absolute_difference_in_changes_between_members_as_percent_of_their_mean_size": 4.0}, "CCSD(T) against ωB97M-V": {"on_each_member's_sign": {"agree": 2, "disagree": 0}, "on_each_pair's_order": {"agree": 1, "disagree": 0}, "mean_difference": -0.025, "mean_absolute_difference_as_percent_of_the_mean_size": 0.3, "mean_absolute_difference_in_changes_between_members_as_percent_of_their_mean_size": 0.8}}}, {"quantity": "the adiabatic ionisation energy, in eV", "methods_and_checks": ["Single points in PySCF, in a triple-zeta basis with diffuse functions (quadruple zeta for CCSD(T)), on ωB97X-D3(BJ) structures, with a shared spin–orbit shift and, unless the value is vertical, zero-point energy. A member may never have been made. Each ion has the lowest form that any start reached. Other isomers weren't searched for, and may lie lower. The check that follows covers only the members that are marked as within it. On 23 measured adiabatic ionisation energies of transition metals' compounds (small oxides, carbonyls, Cp compounds and three monofluorides), ωB97M-V is off by a mean of 0.22 eV (2.9%), which passes the limit of 5% that was set beforehand, as do its trends."], "members": [{"member": "HfF3", "ωB97M-V": 7.99, "PBE0-D3(BJ)": 8.05, "r²SCAN-D4": 8.05, "B2GP-PLYP-D3(BJ)": 8.05, "CCSD(T)": 8.03}, {"member": "HfF2(NMe2)", "ωB97M-V": 6.81, "PBE0-D3(BJ)": 6.84, "r²SCAN-D4": 6.87, "B2GP-PLYP-D3(BJ)": 6.81, "CCSD(T)": 6.83}, {"member": "HfF(NMe2)2", "ωB97M-V": 5.96, "PBE0-D3(BJ)": 5.98, "r²SCAN-D4": 6.02, "B2GP-PLYP-D3(BJ)": 5.92}, {"member": "Hf(NMe2)3", "ωB97M-V": 5.23, "PBE0-D3(BJ)": 5.24, "r²SCAN-D4": 5.25, "B2GP-PLYP-D3(BJ)": 5.17}], "agreement": {"margin": 0.05, "all methods": {"on_each_member's_sign": {"agree": 4, "disagree": 0}, "on_each_pair's_order": {"agree": 6, "disagree": 0}}, "PBE0-D3(BJ) against ωB97M-V": {"on_each_member's_sign": {"agree": 4, "disagree": 0}, "on_each_pair's_order": {"agree": 6, "disagree": 0}, "mean_difference": 0.03, "mean_absolute_difference_as_percent_of_the_mean_size": 0.5, "mean_absolute_difference_in_changes_between_members_as_percent_of_their_mean_size": 1.8}, "r²SCAN-D4 against ωB97M-V": {"on_each_member's_sign": {"agree": 4, "disagree": 0}, "on_each_pair's_order": {"agree": 6, "disagree": 0}, "mean_difference": 0.05, "mean_absolute_difference_as_percent_of_the_mean_size": 0.8, "mean_absolute_difference_in_changes_between_members_as_percent_of_their_mean_size": 1.3}, "B2GP-PLYP-D3(BJ) against ωB97M-V": {"on_each_member's_sign": {"agree": 4, "disagree": 0}, "on_each_pair's_order": {"agree": 6, "disagree": 0}, "mean_difference": -0.01, "mean_absolute_difference_as_percent_of_the_mean_size": 0.6, "mean_absolute_difference_in_changes_between_members_as_percent_of_their_mean_size": 4.4}, "CCSD(T) against ωB97M-V": {"on_each_member's_sign": {"agree": 2, "disagree": 0}, "on_each_pair's_order": {"agree": 1, "disagree": 0}, "mean_difference": 0.03, "mean_absolute_difference_as_percent_of_the_mean_size": 0.4, "mean_absolute_difference_in_changes_between_members_as_percent_of_their_mean_size": 1.7}}}, {"quantity": "the adiabatic electron affinity, in eV", "methods_and_checks": ["Single points in PySCF, in a triple-zeta basis with diffuse functions (quadruple zeta for CCSD(T)), on ωB97X-D3(BJ) structures, with a shared spin–orbit shift and, unless the value is vertical, zero-point energy. A member may never have been made. Each ion has the lowest form that any start reached. Other isomers weren't searched for, and may lie lower. The check that follows covers only the members that are marked as within it. On 36 measured adiabatic electron affinities of transition metals' compounds (mostly oxides and carbonyls, with only two halides), ωB97M-V is off by a mean of 0.20 eV (9.8%), which passes the limit of 12% that was set beforehand, as do its trends."], "members": [{"member": "HfF3", "ωB97M-V": 1.24, "PBE0-D3(BJ)": 1.12, "r²SCAN-D4": 1.02, "B2GP-PLYP-D3(BJ)": 1.23, "CCSD(T)": 1.33}, {"member": "HfF2(NMe2)", "ωB97M-V": 0.73, "PBE0-D3(BJ)": 0.64, "r²SCAN-D4": 0.56, "B2GP-PLYP-D3(BJ)": 0.74, "CCSD(T)": 0.86}, {"member": "HfF(NMe2)2", "ωB97M-V": 0.37, "PBE0-D3(BJ)": 0.29, "r²SCAN-D4": 0.24, "B2GP-PLYP-D3(BJ)": 0.4}, {"member": "Hf(NMe2)3", "note": "Hf(NMe2)3⁻ holds its electron so weakly that more diffuse functions might bind it markedly more.", "ωB97M-V": 0.11, "PBE0-D3(BJ)": 0.1, "r²SCAN-D4": 0.08, "B2GP-PLYP-D3(BJ)": 0.21}], "agreement": {"margin": 0.05, "all methods": {"on_each_member's_sign": {"agree": 4, "disagree": 0}, "on_each_pair's_order": {"agree": 6, "disagree": 0}}, "PBE0-D3(BJ) against ωB97M-V": {"on_each_member's_sign": {"agree": 4, "disagree": 0}, "on_each_pair's_order": {"agree": 6, "disagree": 0}, "mean_difference": -0.075, "mean_absolute_difference_as_percent_of_the_mean_size": 12.2, "mean_absolute_difference_in_changes_between_members_as_percent_of_their_mean_size": 9.1}, "r²SCAN-D4 against ωB97M-V": {"on_each_member's_sign": {"agree": 4, "disagree": 0}, "on_each_pair's_order": {"agree": 6, "disagree": 0}, "mean_difference": -0.137, "mean_absolute_difference_as_percent_of_the_mean_size": 22.4, "mean_absolute_difference_in_changes_between_members_as_percent_of_their_mean_size": 16.3}, "B2GP-PLYP-D3(BJ) against ωB97M-V": {"on_each_member's_sign": {"agree": 4, "disagree": 0}, "on_each_pair's_order": {"agree": 6, "disagree": 0}, "mean_difference": 0.0325, "mean_absolute_difference_as_percent_of_the_mean_size": 6.1, "mean_absolute_difference_in_changes_between_members_as_percent_of_their_mean_size": 9.3}, "CCSD(T) against ωB97M-V": {"on_each_member's_sign": {"agree": 2, "disagree": 0}, "on_each_pair's_order": {"agree": 1, "disagree": 0}, "mean_difference": 0.11, "mean_absolute_difference_as_percent_of_the_mean_size": 11.2, "mean_absolute_difference_in_changes_between_members_as_percent_of_their_mean_size": 7.8}}}, {"quantity": "the peak of the total cross section for ionisation by electrons, in Å²", "methods_and_checks": ["The binary-encounter-Bethe (BEB) model, on PySCF's Hartree–Fock orbitals with its threshold moved to DFT's ionisation energy, or on G₀W₀'s levels from ωB97X-D3(BJ). Both have core potentials beyond Ne. On 1 measured peak cross section of a transition metal's compound, BEB on Hartree–Fock's levels is off by 0.30 Å² (2.0%), but that is too few to judge."], "members": [{"member": "HfF3", "BEB on Hartree–Fock's levels": 6.42, "BEB on G₀W₀'s levels": 7.66}, {"member": "HfF2(NMe2)", "BEB on Hartree–Fock's levels": 13.1, "BEB on G₀W₀'s levels": 15.1}, {"member": "HfF(NMe2)2", "BEB on Hartree–Fock's levels": 20.4, "BEB on G₀W₀'s levels": 23.4}, {"member": "Hf(NMe2)3", "BEB on Hartree–Fock's levels": 28.1, "BEB on G₀W₀'s levels": 32.3}], "agreement": {"BEB on G₀W₀'s levels against BEB on Hartree–Fock's levels": {"on_each_member's_sign": {"agree": 4, "disagree": 0}, "on_each_pair's_order": {"agree": 6, "disagree": 0}, "mean_difference": 2.61, "mean_absolute_difference_as_percent_of_the_mean_size": 15.3, "mean_absolute_difference_in_changes_between_members_as_percent_of_their_mean_size": 13.7}}}, {"quantity": "the mean static electronic polarisability, in Å³", "methods_and_checks": ["ωB97M-V without its VV10 term, in PySCF, with all electrons in x2c-TZVPPall and diffuse functions. The polarisability is the electronic part alone, from the dipole in small static fields. The check that follows covers only the members that are marked as within it. On 16 measured polarisabilities (of hydrides, halides, three metallocenes and OsO4), ωB97M-V is off by a mean of 0.31 Å³ (3.6%), which passes the limit of 6% that was set beforehand, as do its trends."], "members": [{"member": "HfF3", "ωB97M-V": 6.78}, {"member": "HfF2(NMe2)", "ωB97M-V": 12.5}, {"member": "HfF(NMe2)2", "ωB97M-V": 18.3}, {"member": "Hf(NMe2)3", "ωB97M-V": 24.3}]}]}